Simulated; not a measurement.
{"property": "charge levels of a point defect", "host": "cuprite Cu₂O", "formula": "Cu2O", "space_group": "Pn-3m", "defect": "Na on a site of Cu", "symbol": "Na_Cu", "method": "The defects' values and the gaps are calculated by DFT, and not measured. The main ones are the hybrid HSE06's, with r²SCAN's beside them where those were obtained. The program is the DFT code, a plane-wave PAW code, at 420 eV, with one mean-value k-point in each supercell. In every functional the cell is held at r²SCAN's lattice, and the host's sites and the distances between them are r²SCAN's. At each charge r²SCAN relaxed many starts in the small cell (sites, bonds made or broken, spins and random moves), and the best of those in the main cell. HSE06 then relaxed the best few at the charges that might be stable, with further starts where a carrier might settle on one atom. Charged cells have Kumagai and Oba's correction (Phys. Rev. B 89, 195205), by our own code, with the static permittivity. Band edges are the perfect crystal's in the same functional, a hybrid's from a coarse mesh plus r²SCAN's change to a fine one, and they aren't shifted to the measured gap. As a check of the size, r²SCAN's lowest structures were relaxed again in the large cell. There is no spin–orbit coupling, dispersion term or vibrational energy. Each run's spin is collinear and fixed. Open shells with no net spin were tried only on dangling bonds in a covalent crystal, or where some moments had turned over by themselves. Holes on separate anions were mostly tried only with parallel spins, so their net spin is undecided.", "known_error": "Against 60 measured levels of pairs, most of them in Si and none a deep one in an oxide, this method's HSE06 missed by 0.09 eV on average and by at most 0.42, so close levels or spins may be in the wrong order, and 14 of the 60 came out metastable or at or beyond a band's edge. Against 18 measured binding energies HSE06 missed by 0.21 eV on average and by at most 0.74, nearly always binding too strongly. Other functionals' values weren't checked against measurements. Levels in wide-gap oxides and nitrides are probably less sure, since they move with the share of exact exchange. The large cell moved about 95% of r²SCAN's levels and bindings by 0.09 eV or less, though it tends to move a layered host's further. Searching 61 defects again, with three times the random moves, found a lower state in HSE06 for 5 of them, by 0.2 to 0.5 eV, and at 7 of 183 stable charges.", "definitions": "Each charge has the lowest sites, shape and spin that were found for it, so a level may join states on unlike sites. Levels are thermodynamic. Stable charges, structures and unlabelled values are HSE06's. A level at or just beyond an edge is of a localised state, and may lie inside the real gap, above all where HSE06's is too narrow. Another functional's values are for the same charges, from its own valence band, and may lie outside its own gap. They're left out where no such state was obtained in it, or its lowest isn't counted. A state isn't counted if a carrier has over 30% of its weight spread on the far half of the atoms, so shallow, hydrogen-like levels are missing, and such a donor or acceptor shows as charged across the gap. Nor is one in which the host breaks down at an extreme charge, by joining its anions with more holes than the parts bring or by further atoms leaving their sites, though most that have a milder charge's shape do count, as do most pairs with v_O at +2. Such states weren't searched in full. A state's energy is its cell's less the perfect cell's, with its electrons exchanged at the valence band's top and no reservoir for its atoms. Its nearest atoms are in Å from its middle. An atom's moment is the spin in its share of the cell, which can be a neighbour's dangling bond's. A small v is a vacancy.", "notes_with_values_in_HSE06_unless_they_name_another_method": [], "band_gap_eV": {"HSE06": 2.03, "r2SCAN": 0.79}, "stable_charges_in_HSE06": [0], "charge_transition_levels": [], "states": [{"method": "HSE06", "charge": 0, "stable_for_fermi_levels_eV": [0.0, 2.03], "net_spin_μB": 0, "structure": "One Na lies on a 2-fold site of Cu, with 2 O at 2.10 Å.", "energy_eV": {"HSE06": 5136.602}, "of_which_Kumagai_Oba_correction_eV": 0, "nearest_atoms": ["Na 0.00 0.00 0.00", "O -1.20 1.22 -1.22", "O 1.20 -1.21 1.23"]}], "search": {"charges_tried": [-2, -1, 0, 1], "r2SCAN_relaxations_in_the_small_cell": 187, "r2SCAN_relaxations_in_the_main_cell": 12, "HSE06_relaxations": 1}, "host_crystal": {"lattice": "relaxed in r²SCAN", "primitive_cell_Å": ["4.2457 0.0000 0.0000", "0.0000 4.2457 0.0000", "0.0000 0.0000 4.2457"], "atoms_Å": ["Cu 0.0000 0.0000 0.0000", "Cu 0.0000 2.1228 2.1228", "Cu 2.1228 2.1228 0.0000", "Cu 2.1228 0.0000 2.1228", "O 1.0614 1.0614 1.0614", "O 3.1842 3.1842 3.1842"], "static_permittivity_in_r2SCAN_xx_yy_zz": [9.2, 9.2, 9.2], "supercells": {"small": {"atoms": 72, "nearest_image_Å": 10.4}, "main": {"atoms": 120, "nearest_image_Å": 12.7, "matrix": [[-2, 1, 2], [2, -2, 1], [2, 1, 2]], "k_point": [0.23, -0.23, 0.25]}, "large": {"atoms": 240, "nearest_image_Å": 15.9}}}, "run_times": ["search of many r²SCAN relaxations, four at a time, in the small cell, 4 runs (72 atoms): 458 to 1,497 s each on 16 vCPUs (AMD EPYC).", "r²SCAN relaxation, in the main cell, 13 runs: 57 to 160 s each on 8 vCPUs (AMD EPYC).", "HSE06 band edges, in the primitive cell (6 atoms): 10 s on 32 vCPUs (AMD EPYC).", "r²SCAN band edges, in the primitive cell, 2 runs (6 atoms): 4 to 7 s each on 32 vCPUs (AMD EPYC).", "HSE06 relaxation, in the main cell, 2 runs: 5 to 7 s each on one H100.", "r²SCAN relaxation, in the large cell, 2 runs: 5 to 6 s each on one H100."]}